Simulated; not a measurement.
{"formula": "Mg2Zr2Ir3", "space_group": "R-3m", "property": "plasma frequency and Fermi velocity", "method": {"name": "r²SCAN", "program": "The DFT code and BoltzTraP2 26.3.1", "known_error": "In our tests on 28 metals, its plasma frequencies missed the measured ones by 13% in the median and were mostly too high, most of all in the magnets Fe and FeSn, at 1.7 and 2.6 times the measured."}, "notes": ["BoltzTraP2 interpolated the bands from 512 irreducible k-points. The sums over the Fermi surface are at 300 K, without spin–orbit coupling. The plasma frequency is Drude's, unscreened. All electrons are taken to have one mean free path λ, which isn't calculated. Correlations that make electrons heavier are left out."], "structure": {"cell": {"a": 4.581, "c": 21.319}, "sites": [["Mg", "6c", 0, 0, 0.1316], ["Zr", "6c", 0, 0, 0.3839], ["Ir", "3a", 0, 0, 0], ["Ir", "6c", 0, 0, 0.2576]], "relaxed_in": "r²SCAN", "starting_structure": "a calculated one from the Alexandria database"}, "values": {"plasma_frequency_eV": 4.01, "rms_fermi_velocity_1e5_m_per_s": 4.86, "resistivity_times_mean_free_path_1e-16_ohm_m2": 15.6, "lowest_plasma_frequency_eV": 3.42, "highest_plasma_frequency_eV": 4.28, "resistivity_times_mean_free_path_along_best_axis_1e-16_ohm_m2": 13.8, "resistivity_times_mean_free_path_along_worst_axis_1e-16_ohm_m2": 21.2}, "ground_state": {"method": "r²SCAN", "program": "dft", "energy_above_hull_meV_per_atom": 51, "magnetic_order": "none"}, "notes_on_the_results": {"notes": ["The plasma frequency is 4.28 eV in the ab plane and 3.42 along c, with a root mean square of 4.01. On their own k-mesh, these sums have 0.48 states per eV and atom at the Fermi level.", "The resistivity times λ is 13.8 × 10⁻¹⁶ Ω m² in the ab plane and 21.2 along c, with a harmonic mean of 15.6."]}, "run_times": {"this_property": ["r²SCAN single point with band energies, 2 runs (7 atoms, 392 k-points): 6 s (bands at 72 k-points) and 19 s (bands at 168 k-points) on 4 vCPUs (AMD EPYC).", "r²SCAN single point with band energies, 3 runs (7 atoms, 392 k-points): from 10 s to 11 s (both of those: bands at 320 k-points) on 16 vCPUs (AMD EPYC), summing to 32 s.", "BoltzTraP2, band interpolation and Boltzmann transport, 3 runs (7 atoms, 3 bands): from 4 s (72 irreducible k-points) to 5 s (512 irreducible k-points) on 4 vCPUs (Intel Xeon), summing to 13 s.", "Together these used 11 vCPU-minutes."]}}